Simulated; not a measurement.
{"formula": "MoSe2", "space_group": "P6_3/mmc", "property": "an insulator's gap by self-consistent GW, the same whatever the starting functional", "method": {"name": "QSGW, starting from the crystal as relaxed in r²SCAN+rVV10", "program": "VASP 6.6.1; our DFT code", "as_run": ["QSGW, by VASP on top of our DFT code's G₀W₀, on the structure that r²SCAN+rVV10 relaxed in our DFT code, without spin–orbit coupling or phonons. Starting from HSE06, the levels and orbitals are iterated in both G and the screening."], "by_quantity": ["band gap, least direct gap: QSGW"], "in_general": "Quasiparticle self-consistent GW iterates the levels and orbitals until they reproduce themselves, so it doesn't depend on the starting functional. Its screening lacks the attraction between electrons and holes and is too weak, so its gaps were 0.55 eV wider than measured ones on average over 154 crystals (Großmann and colleagues, 2025). Spin–orbit coupling and phonons, which both narrow gaps, are left out. Our DFT code calculates the first step and VASP the further cycles. Our own scripts extrapolate the first step in plane waves and k-points, add the cycles' change, corrected for their coarse mesh, and interpolate onto denser bands."}, "notes": ["QSGW, by VASP on top of our DFT code's G₀W₀, on the structure that r²SCAN+rVV10 relaxed in our DFT code, without spin–orbit coupling or phonons. Starting from HSE06, the levels and orbitals are iterated in both G and the screening."], "values": {"band_gap_by_QSGW_in_eV": 1.42, "least_direct_gap_by_QSGW_in_eV": 1.81}, "structure": {"cell": {"a": 3.305, "c": 13.092}, "sites": [["Mo", "2c", "1/3", "2/3", 0.25], ["Se", "4f", "1/3", "2/3", 0.6234]], "relaxed_in": "r²SCAN+rVV10", "starting_structure": "a calculated one from the Materials Project"}, "notes_on_the_results": {"notes": ["Band gap by QSGW: 1.42 eV, indirect, from Γ to a point near k = (0.18, 0.18, 0). The least direct gap is 1.81 eV, at K. Here k is in the reciprocal axes of the conventional cell.", "Between the two edge states HSE06 gives a gap of 1.39 eV, one step of GW from it gives 1.39 and QSGW gives 1.42."], "on_the_method": {"caveats": ["The numerical error is about ±0.19 eV, its largest part from the wide broadening with which the cycles were run."], "uncertainty_of_the_calculation": {"band gap": "0.19 eV"}}}, "run_times": {"this_calculation": ["Our DFT code, G₀W₀@HSE06 quasiparticle energies with their ground state (6 atoms, 98 k-points, 327 bands, 100 eV screening cutoff): 8.5 min on 16 vCPUs (Intel Xeon).", "Our DFT code, G₀W₀@HSE06 quasiparticle energies with their ground state (6 atoms, 243 k-points, 327 bands, 100 eV screening cutoff): 50 min on 60 vCPUs (AMD EPYC).", "Our DFT code, G₀W₀@r²SCAN quasiparticle energies with their ground state, 4 runs (6 atoms, 9 k-points): from 12 s (349 bands, 105 eV screening cutoff) to 3.3 min (1,225 bands, 260 eV screening cutoff) on 4 vCPUs, summing to 5.5 min.", "Our DFT code, r²SCAN+rVV10 single point with band energies (6 atoms, 300 k-points, bands at 37 k-points): 9 s on 4 vCPUs (Intel Xeon)."]}}